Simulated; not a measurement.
{"formula": "ZrTiAu4", "space_group": "P4/mmm", "property": "electric field gradients and quadrupole couplings", "method": {"name": "r²SCAN", "program": "dft", "known_error": "These runs use the DFT code's usual PAW data, as the ground state did."}, "notes": ["The gradients are for atoms at rest. Vzz is the tensor's principal value of largest size. A coupling is the size of eQVzz/h, for the isotope's tabulated quadrupole moment Q (Stone, IAEA, INDC(NDS)-0833, 2021). A site's number counts its element's sites in the structure's order.", "Spin–orbit coupling is left out, which can move the gradients at and beside Au. In our tests it moved some heavy elements' by next to nothing, and Bi's in Bi₂Se₃ by over half.", "The gradients are those of the magnetic state, whose order, uneven filling of the orbitals or slight distortion can give a site a gradient or an asymmetry that the structure's symmetry forbids. Where it makes a site's atoms differ, the largest is given. An NQR line leaves out the hyperfine field of that order, which would split it.", "The remaining notes are on the crystal's structure and ground state.", "r²SCAN can give a metal moments that are too large, or that the real one lacks, and can choose the wrong order."], "caution": "Some of these results are doubtful; see the notes after them.", "structure": {"cell": {"a": 3.511, "c": 8.697}, "sites": [["Zr", "1a", 0, 0, 0], ["Ti", "1d", 0.5, 0.5, 0.5], ["Au", "2g", 0, 0, 0.3393], ["Au", "2h", 0.5, 0.5, 0.1734]], "relaxed_in": "r²SCAN", "starting_structure": "a calculated one from the Alexandria database"}, "values": {"sites": {"Zr": {"Vzz_1e21_V_per_m2": 0.24, "asymmetry": 0.0, "isotope": "91Zr", "quadrupole_coupling_size_MHz": 1.01, "highest_NQR_line_MHz": 0.302}, "Ti": {"Vzz_1e21_V_per_m2": 1.11, "asymmetry": 0.0, "isotope": "49Ti", "quadrupole_coupling_size_MHz": 6.61, "highest_NQR_line_MHz": 1.42}, "Au1": {"Vzz_1e21_V_per_m2": -11.4, "asymmetry": 0.0, "Vzz_axis": "along c (along its bonds to Au and Zr)", "isotope": "197Au", "quadrupole_coupling_size_MHz": 151, "highest_NQR_line_MHz": 75.4}, "Au2": {"Vzz_1e21_V_per_m2": -3.07, "asymmetry": 0.0, "Vzz_axis": "along c (along its bonds to Au and Ti)", "isotope": "197Au", "quadrupole_coupling_size_MHz": 40.6, "highest_NQR_line_MHz": 20.3}}}, "ground_state": {"method": "r²SCAN", "program": "dft", "energy_above_hull_meV_per_atom": 12, "magnetic_order": "ferromagnetic"}, "notes_on_the_results": {"notes": ["By Löwdin's projections in the DFT code, Au1's d orbitals hold 9.62 electrons, and dxy + dx²−y² − (dxz + dyz)/2 − dz² is +0.05, with z along the axis of Vzz; Au2's d orbitals hold 9.58 electrons, and dxy + dx²−y² − (dxz + dyz)/2 − dz² is +0.04, with z along the axis of Vzz. These counts move charge from anions to cations, so they compare only between sites with like neighbours, and to about 0.03 electron. A positive imbalance makes Vzz more positive, but uneven p orbitals, which aren't counted, often outweigh it.", "The gradient at Au1 and Au2 is less sure than the known error says. Those of linear gold(I) were 11 to 38% too small, and those of square-planar gold(III) up to 1.9 mm/s off, most of all where the measured one is near zero.", "At Zr and Ti, a coarser mesh of k-points may change the gradient by up to a quarter, or by 0.04 × 10²¹ V/m² where it is small."]}, "run_times": {"this_property": ["r²SCAN single point with electric field gradients (6 atoms, 3,888 k-points, spin-polarised): 61 s on 16 vCPUs (Intel Xeon).", "r²SCAN single point with electric field gradients on a coarser k-mesh as a check (6 atoms, 1,620 k-points, spin-polarised): 48 s on 4 vCPUs (Intel Xeon).", "r²SCAN single point (6 atoms, 784 k-points, spin-polarised): 44 s on 4 vCPUs (AMD EPYC).", "Together these used 22 vCPU-minutes."]}}